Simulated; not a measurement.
{"property": "how strain changes a hop's barrier", "host": "germanium", "formula": "Ge", "defect": "an interstitial Pt", "symbol": "Pt_i", "method": "Plane-wave PAW DFT, in a supercell of 256 sites with one k-point away from Γ, Gaussian smearing of 0.01 eV and no symmetry, at 0 K and without vibrations, dispersion or spin–orbit coupling. The starts are the lowest form and the highest saddle of the lowest path for long-range travel that a search with elastic bands had found in r²SCAN, without strain and with an older build. r²SCAN relaxed the atoms to 0.005 eV/Å without strain, and to 0.01 at each strain of the series. The saddle, to twice those forces, came from a minimum-mode search that tested its curvature and order once but not its ends, and was mostly followed by relaxations across that mode and our own Newton steps along it. HSE06 and PBEsol each moved the atoms again, without strain. Each method has its own lattice and elastic constants, and its cutoff's middle is 570 eV in r²SCAN, 390 eV in HSE06 and 390 eV in PBEsol. Each relaxed cell was searched for lower electronic states. A strained one starts from the unstrained structure and magnetic order, so another form may come lower under strain. Dipoles come from the stress less the perfect supercell's, averaged over the defect's own symmetry.", "known_error": "This kind missed its check against measurements. The main methods missed five measured migration volumes, all small, by 93% of their mean size on average. Only one was in a host with a gap, germanium, where r²SCAN has the right sign but over twice the size. No saddle's anisotropy was checked. A migration volume can depend on the supercell's size, mostly in oxides and Ge. In r²SCAN a larger supercell changed 13 of 77 migration volumes by over 10% and 0.5 Å³, with a median of 19% among those. Ten of them were among the 32 in oxides, and two among the five in Ge.", "definitions": "Strain and stress are positive in tension. The conventional cell's a lies along x and its b in the plane of x and y, and tensors are listed as xx, yy, zz, yz, xz and xy. The elastic dipole is minus the formation energy's slope in the strain, with the atoms' chemical potentials fixed. The relaxation volume is that energy's slope in the pressure, where 1 Å³ is 6.24 meV/GPa. It's the crystal's change of volume at a fixed number of sites. An atom's listed neighbours are only its nearest, and may leave out bonds that are over about a tenth longer. Germanium's gap and conduction edge are taken at L, as in the real crystal, though a method can put Γ lower. The barrier is the saddle's energy over the lowest form's, which needn't lie beside it, and leaves out the defect's formation. The migration dipole is the saddle's less the mean over the lowest form's orientations, and a positive migration volume means that pressure raises the barrier. Under biaxial strain the crystal is a film on the named plane with a free face, and under uniaxial stress a bar along the named direction with free sides, both by linear elasticity. Slopes are for the printed orientation under each equivalent plane or direction. The series takes at each sign the one that lowers the energy most, as if the defect could turn, and does so for the form and the saddle separately, so it gives the easiest copy of this hop, which needn't be enough for long-range travel. The barrier's slopes hold only while a strain splits the lowest form's orientations by less than kT.", "notes": ["In this host relaxation volumes, and the slopes that follow from them, depend on the supercell's size. In r²SCAN a larger supercell changed 9 of 13 tested states' relaxation volumes in this host by 12 to 36%.", "This charge needn't be the stable one at a given Fermi level."], "host_crystal": {"space_group": "Fd-3m", "a_b_c_Å": {"r²SCAN": [5.676, 5.676, 5.676], "HSE06": [5.686, 5.686, 5.686], "PBEsol": [5.676, 5.676, 5.676]}, "volume_per_atom_Å3": {"r²SCAN": 22.86, "HSE06": 22.98, "PBEsol": 22.85}, "bulk_modulus_GPa": {"r²SCAN": 72, "HSE06": 72, "PBEsol": 68}, "elastic_constants_in_r²SCAN_GPa": {"C11": 127, "C12": 44, "C44": 68}, "band_gap_eV": {"r²SCAN": 0.43, "HSE06": 0.74, "PBEsol": 0.09}, "gap_under_pressure_meV_per_GPa": {"r²SCAN": 46.5, "HSE06": 50.6, "PBEsol": 44.1}}, "lowest_form": {"charge": 0, "net_spin_μB": 0, "structure_in_r²SCAN": {"point_group_within_0.04_Å": "-3m", "in_words": "One Pt lies between the sites, with 6 Ge at 2.50 Å.", "nearest_atoms_Å": ["Pt 0.00 0.00 0.00", "Ge -2.26 -0.75 0.75", "Ge -0.75 -2.26 -0.75", "Ge 0.75 2.26 0.75", "Ge 2.26 0.75 -0.75", "Ge 0.75 -0.75 -2.26", "Ge -0.75 0.75 2.26"]}, "Bader_charges_and_volumes_in_r²SCAN": "Pt -0.70 e and 22.3 Å³", "elastic_dipole_eV": {"r²SCAN": [7.9, 7.9, 7.9, 0.0, 0.0, 0.0], "HSE06": [7.6, 7.6, 7.6, 0.1, -0.1, 0.1], "PBEsol": [7.4, 7.4, 7.4, -0.1, 0.1, -0.1]}, "relaxation_volume_Å3": {"r²SCAN": 17.7, "HSE06": 16.8, "PBEsol": 17.5}}, "saddle": {"charge": 0, "net_spin_μB": 0, "structure_in_r²SCAN": {"point_group_within_0.04_Å": "m", "in_words": "One Pt lies between the sites, with 7 Ge at 2.42 to 2.71 Å. The host's other largest moves are Ge by 0.35 Å.", "nearest_atoms_Å": ["Pt 0.00 0.00 0.00", "Ge -1.23 1.47 1.47", "Ge -2.53 -0.11 -0.11", "Ge -1.05 -1.64 -1.64", "Ge 1.79 1.22 -1.59", "Ge 1.79 -1.59 1.22", "Ge 0.32 -0.11 2.69", "Ge 0.32 2.69 -0.11"]}, "Bader_charges_and_volumes_in_r²SCAN": "Pt -0.62 e and 21.6 Å³", "elastic_dipole_eV": {"r²SCAN": [7.1, 6.5, 6.5, 2.5, -1.8, -1.8], "HSE06": [6.9, 6.1, 6.1, 2.2, -0.6, -0.6], "PBEsol": [6.1, 6.0, 6.0, 2.2, -2.1, -2.1]}, "relaxation_volume_Å3": {"r²SCAN": 15.0, "HSE06": 14.2, "PBEsol": 14.2}}, "hop": {"largest_moves_between_its_ends": "Pt by (0.0, 1.4, -1.4) Å", "barrier_eV": {"r²SCAN": 0.5, "HSE06": 0.46, "PBEsol": 0.36}, "migration_dipole_eV": {"r²SCAN": [-0.9, -1.4, -1.4, 2.5, -1.8, -1.8], "HSE06": [-0.6, -1.4, -1.4, 2.2, -0.6, -0.6], "PBEsol": [-1.3, -1.4, -1.4, 2.2, -2.1, -2.1]}, "migration_volume_Å3": {"r²SCAN": -2.7, "HSE06": -2.6, "PBEsol": -3.3}, "slopes_of_the_barrier": {"meV_per_%_of_biaxial_strain": {"(0 0 1), (0 1 0)": {"r²SCAN": 13, "HSE06": 11, "PBEsol": 15}, "(1 0 0)": {"r²SCAN": 22, "HSE06": 24, "PBEsol": 17}}, "meV_per_%_of_strain_under_uniaxial_stress": {"[1 1 0], [1 0 1]": {"r²SCAN": 25, "HSE06": 12, "PBEsol": 29}, "[1 -1 0], [1 0 -1]": {"r²SCAN": -12, "HSE06": -1, "PBEsol": -14}, "[0 1 1]": {"r²SCAN": -14, "HSE06": -11, "PBEsol": -14}, "[0 1 -1]": {"r²SCAN": 36, "HSE06": 34, "PBEsol": 31}}}, "classical_rates_with_an_assumed_prefactor_of_1e13_per_s": {"at_400_°C": {"log10_of_hops_per_s": {"r²SCAN": 9.2, "HSE06": 9.6, "PBEsol": 10.3}, "factor_at_1_GPa_of_pressure": {"r²SCAN": 1.3, "HSE06": 1.3, "PBEsol": 1.4}, "range_of_the_methods_in_decades": 1.1}}}, "agreement_of_the_methods": "Each of the defect's volumes and slopes has 3 methods. Of the 9 that aren't close to zero, they agree on every sign, and their range is a median 25% of the largest size.", "series_in_r²SCAN": {"hydrostatic_pressure": {"volume_change_%": [-1.5, 0.0, 1.5], "pressure_GPa": [1.12, 0.0, -1.04], "lowest_form": {"change_in_formation_energy_meV": [122, 0, -116], "mean_distance_from_Pt_to_its_6_nearest_Ge_Å": [2.49, 2.498, 2.505]}, "saddle": {"change_in_formation_energy_meV": [103, 0, -98], "mean_distance_from_Pt_to_its_5_nearest_Ge_Å": [2.568, 2.573, 2.579]}, "barrier_eV": [0.485, 0.504, 0.522]}, "biaxial_strain_on_(0 0 1)_unless_another_is_named": {"strain_%": [-2.0, -1.0, 0.0, 1.0, 2.0], "stress_GPa": [-3.03, -1.46, 0.0, 1.35, 2.51], "volume_change_per_unit_strain": 1.3, "lowest_form": {"change_in_formation_energy_meV": [213, 105, 0, -102, -202], "mean_distance_from_Pt_to_its_6_nearest_Ge_Å": [2.485, 2.491, 2.498, 2.504, 2.511]}, "saddle": {"plane": ["(1 0 0)", "(1 0 0)", null, "(0 0 1)", "(0 0 1)"], "change_in_formation_energy_meV": [152, 79, 0, -95, -203], "mean_distance_from_Pt_to_its_5_nearest_Ge_Å": [2.566, 2.569, 2.573, 2.578, 2.585]}, "barrier_eV": [0.443, 0.478, 0.504, 0.511, 0.503]}, "uniaxial_stress_along_[1 1 0]_unless_another_is_named": {"strain_%": [-1.0, 0.0, 1.0], "stress_GPa": [-1.41, 0.0, 1.33], "volume_change_per_unit_strain": 0.64, "lowest_form": {"change_in_formation_energy_meV": [51, 0, -51], "mean_distance_from_Pt_to_its_6_nearest_Ge_Å": [2.493, 2.498, 2.503]}, "saddle": {"direction": ["[0 1 -1]", null, "[0 1 1]"], "change_in_formation_energy_meV": [13, 0, -67], "mean_distance_from_Pt_to_its_5_nearest_Ge_Å": [2.57, 2.573, 2.575]}, "barrier_eV": [0.466, 0.504, 0.488]}}, "run_times": ["r²SCAN relaxation and search for lower states of the perfect supercell, in the DFT code (256 atoms): 295 s on 32 vCPUs (AMD EPYC).", "r²SCAN relaxation and search for lower states, in the DFT code (257 atoms): 512 s on 32 vCPUs (AMD EPYC).", "r²SCAN relaxations and searches for lower states under strain of the perfect supercell, in the DFT code, 6 runs (256 atoms): 535 to 1,340 s each on 32 vCPUs (AMD EPYC, Intel Xeon).", "r²SCAN relaxations and searches for lower states under strain, in the DFT code (257 atoms): 4,771 s on 32 vCPUs (AMD EPYC).", "r²SCAN saddle search and search for lower states, in the DFT code (257 atoms): 2,609 s on 32 vCPUs (AMD EPYC).", "r²SCAN saddle searches and searches for lower states under strain, in the DFT code (257 atoms): 22,817 s on 32 vCPUs (Intel Xeon).", "HSE06 relaxation and search for lower states of the perfect supercell, in the DFT code (256 atoms): 84 s on one H200.", "HSE06 relaxation and search for lower states, in the DFT code (257 atoms): 109 s on one H100.", "HSE06 saddle search and search for lower states, in the DFT code (257 atoms): 107 s on one H100.", "PBEsol relaxation and search for lower states of the perfect supercell, in the DFT code (256 atoms): 150 s on 32 vCPUs (AMD EPYC).", "PBEsol relaxation and search for lower states, in the DFT code (257 atoms): 475 s on 32 vCPUs (AMD EPYC 9755).", "PBEsol saddle search and search for lower states, in the DFT code (257 atoms): 259 s on 32 vCPUs (AMD EPYC)."]}